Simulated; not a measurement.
{"formula": "Mn2Pt9Cu", "space_group": "P4/mmm", "property": "relaxed structure and formation energy", "method": {"name": "r²SCAN", "program": "our DFT code", "known_error": "On magnetic metals in our tests, it missed measured formation enthalpies by 0.08 eV per atom and volumes by 2% on average. Its competing phases and elements may have used any of our builds. Put on one zero, their energies agreed within 0.13 meV per atom in nine of ten, but about one magnetic run in fifty ended in another state."}, "notes": ["A learned potential took the relaxation's first steps, and DFT finished it. No distortion of lower symmetry was looked for, except any that an order of spins or orbitals brings, so the crystal may be unstable against one.", "The values with spin–orbit coupling rest on a further run, with no atom moved and the spins started along c. All the others leave it out. In our tests on six compounds, our DFT code and VASP differed by 0.01 eV per atom on average in the coupling's effect on the formation energy.", "The hull is built from a list of measured and predicted phases of these elements, in the same method. Most of those were relaxed by a learned potential and then loosely by DFT, which in a few left the potential's cell as it was.", "In our tests the cohesive energies of 22 transition metals missed by 0.4 eV per atom on average, and a compound carries its elements' errors in proportion.", "The states at the Fermi level are averaged over about 0.1 eV.", "A label such as Pt1 counts that element's sites, in the structure's order.", "The formation energy is relative to antiferromagnetic δ-Mn (lower in r²SCAN than its usual form), fcc Pt and fcc Cu.", "Our list of phases has no other structure of this formula, so none was compared.", "r²SCAN can give a metal moments that are too large, or that the real one lacks, and can choose the wrong order."], "structure": {"cell": {"a": 3.898, "c": 11.668}, "sites": [["Mn", "2g", 0, 0, 0.331], ["Pt", "1c", 0.5, 0.5, 0], ["Pt", "2e", 0, 0.5, 0.5], ["Pt", "2h", 0.5, 0.5, 0.3323], ["Pt", "4i", 0, 0.5, 0.1645], ["Cu", "1a", 0, 0, 0]], "relaxed_in": "r²SCAN", "before_relaxation": {"source": "a calculated one from the Alexandria database", "space_group": "P4/mmm", "cell": {"a": 3.925, "c": 11.754}, "sites": [["Mn", "2g", 0, 0, 0.3308], ["Pt", "1c", 0.5, 0.5, 0], ["Pt", "2e", 0, 0.5, 0.5], ["Pt", "2h", 0.5, 0.5, 0.3329], ["Pt", "4i", 0, 0.5, 0.1659], ["Cu", "1a", 0, 0, 0]]}}, "values": {"formation_energy_eV_per_atom": -0.387, "energy_above_hull_meV_per_atom": 3, "cohesive_energy_eV_per_atom": 5.51, "band_gap_eV": 0.0, "states_at_fermi_level_per_eV_per_atom": 0.82, "unenhanced_sommerfeld_coefficient_mJ_per_K2_per_mol_of_atoms": 1.93, "density_g_per_cm3": 18.07, "volume_Å3_per_atom": 14.77, "magnetic_order": "antiferromagnetic", "kind_of_order_is_decided_in_this_method": true, "net_moment_μB_per_formula_unit": 0.0, "formation_energy_with_spin_orbit_eV_per_atom": -0.366, "band_gap_with_spin_orbit_eV": 0.0, "states_at_fermi_level_with_spin_orbit_per_eV_per_atom": 0.86, "dimensions_of_bonding": 3, "is_polar": false, "nearest_neighbours_Å": {"Pt–Cu": 2.74, "Pt–Pt": 2.74, "Mn–Pt": 2.75}, "neighbours": {"Mn": "12 Pt (4 at 2.75, 4 at 2.76 and 4 at 2.77 Å) [cuboctahedron]", "Pt1": "8 Pt at 2.74 Å and 4 Cu at 2.76 Å [cuboctahedron]", "Pt2": "8 Pt at 2.76 Å and 4 Mn at 2.77 Å [cuboctahedron]", "Pt3": "4 Mn at 2.76 Å and 8 Pt at 2.76 Å [cuboctahedron]", "Pt4": "8 Pt (2 at 2.74 and 6 at 2.76 Å), 2 Cu at 2.74 Å and 2 Mn at 2.75 Å [cuboctahedron]", "Cu": "12 Pt (8 at 2.74 and 4 at 2.76 Å) [cuboctahedron]"}, "shortest_distances_of_other_pairs_Å": {"Mn–Cu": 3.86, "Mn–Mn": 3.9, "Cu–Cu": 3.9}, "lowest_mixture_of_other_formulas": [{"formula": "MnPt3", "space_group": "Pm-3m", "share_of_atoms": 0.667, "formation_energy_eV_per_atom": -0.515, "structure_is_from": "the Materials Project"}, {"formula": "Pt3Cu", "space_group": "Cmmm", "share_of_atoms": 0.333, "formation_energy_eV_per_atom": -0.141, "structure_is_from": "Alexandria"}], "energy_above_that_mixture_meV_per_atom": 3}, "notes_on_the_results": {"notes": ["The relaxed crystal is itself among the listed phases, one from Alexandria."]}, "run_times": {"relaxation_and_ground_state": ["The learned potential PET-OMat, first guess at the structure, which DFT may not use (12 atoms): 15 s on 4 vCPUs (AMD EPYC).", "Our DFT code, r²SCAN single point, 3 runs (12 atoms, spin-polarised): from 14 s (50 k-points) to 33 s (256 k-points, light settings) on 4 vCPUs (AMD EPYC), summing to 72 s.", "Our DFT code, r²SCAN single point, 13 runs (spin-polarised): from 12 s (24 atoms, 128 k-points, light settings) to 39 s (24 atoms, 324 k-points) on 16 vCPUs (AMD EPYC), summing to 4.6 min.", "Our DFT code, r²SCAN relaxation, 3 runs (12 atoms, spin-polarised): from 18 s (200 k-points, 5 steps) to 31 s (648 k-points, 4 steps) on 16 vCPUs (AMD EPYC), summing to 74 s.", "Our DFT code, r²SCAN single point with band energies (24 atoms, 324 k-points, bands at 77 k-points, spin-polarised): 63 s on 16 vCPUs (AMD EPYC).", "Our DFT code, r²SCAN single point with density of states (24 atoms, 98 k-points, 784-point k-mesh for the density of states, spin-polarised): 52 s on 16 vCPUs (AMD EPYC).", "Our DFT code, r²SCAN+SOC single point with density of states (24 atoms, 98 k-points, 784-point k-mesh for the density of states): 3.1 min on 16 vCPUs (AMD EPYC).", "Together these used 3.0 vCPU-hours."]}}